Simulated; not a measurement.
{"formula": "Sc3Ni2Si3", "space_group": "Cmcm", "property": "surface energy and work function", "of": {"face": "(1 0 0)", "termination": "Sc3Ni2Si3, with Sc3Ni2Si3 at 1.98 Å beneath it as cut"}, "method": {"name": "r²SCAN on a slab", "program": "dft", "known_error": "In our r²SCAN tests, work functions were 0.2 eV too low on average and up to 0.7 (37 faces of 16 crystals), and five elements' mean surface energies within 21% of measurement; compounds' are untested."}, "notes": ["The slab has no spin, so any moment that Ni would take up at the face is left out.", "The surface stress is rough: in our test on one face of a metal, it went from 0.8 to 1.9 N/m with the mesh and the thickness.", "The cut breaks 22.2 Sc–Si (2.77 to 2.93 Å), 12.7 Sc–Ni (2.83 to 2.90 Å), 6.4 Ni–Si (2.29 Å) and 6.4 Sc–Sc (3.44 Å) bonds per nm², for the two new faces together.", "The slab is bare and stoichiometric. A learned potential (PET-OMat) chose its cut and starting positions, from which r²SCAN relaxed it. A reconstruction may have been missed, and no other thickness was tried."], "structure": {"cell": {"a": 3.967, "b": 9.63, "c": 13.076}, "sites": [["Sc", "4c", 0, 0.1379, 0.25], ["Sc", "8f", 0, 0.4159, 0.111], ["Ni", "8f", 0, 0.2926, 0.5963], ["Si", "4c", 0, 0.8387, 0.25], ["Si", "8f", 0, 0.1175, 0.0389]], "relaxed_in": "r²SCAN", "starting_structure": "a measured one from the Crystallography Open Database", "slab": {"atoms": 96, "thickness_A": 11.9, "surface_cell": {"a": 9.63, "b": 13.08, "gamma": 90.0}}}, "values": {"surface_energy_J_per_m2": 2.1, "work_function_eV": 4.13, "tensile_surface_stress_averaged_over_directions_N_per_m": 1.6, "outer_atoms_move_out_from_slab_middle_A": {"Sc": -0.05, "Ni": -0.15, "Si": {"least": -0.06, "greatest": 0.15}}}, "ground_state": {"method": "r²SCAN", "program": "dft", "energy_above_hull_meV_per_atom": 0, "magnetic_order": "none"}, "run_times": {"this_property": ["The learned potential PET-OMat, first guess at the structure, which DFT may not use (16 atoms): 11 s on 4 vCPUs (AMD EPYC).", "The learned potential PET-OMat, screening and relaxations of candidate slabs, 3 runs (at most 112 atoms): from 26 s (1 face) to 2.8 min (14 faces) on 16 vCPUs (Intel Xeon), summing to 3.7 min.", "r²SCAN relaxation in a fixed cell, 3 runs (cell with vacuum, 5 steps): from 45 s (16 atoms, 100 k-points) to 4.1 min (96 atoms, 12 k-points) on 16 vCPUs, summing to 5.7 min.", "r²SCAN single point, 6 runs: from 19 s (16 atoms, 980 k-points) to 2.4 min (96 atoms, 30 k-points, cell with vacuum) on 16 vCPUs (AMD EPYC), summing to 6.0 min.", "Together these used 4.1 vCPU-hours.", "These runs were for 3 cuts of its faces together."]}}